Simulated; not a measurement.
{"formula": "RuPSe", "space_group": "P2_1/c", "property": "point defect", "of": {"defect": "Ru vacancy"}, "method": {"name": "HSE06 supercell at one k-point, with the atoms held where r²SCAN left them after a search in PBEsol, and corrected for its size", "program": "VASP 6.6.1, with our DFT code for the band gap and the permittivities, and pydefect 0.10.1 for the correction"}, "notes": ["Charges from +4 to −2 were calculated, in a supercell of 72 atoms whose images lie 11.2 Å apart. There, at one mean-value k-point, away from Γ, VASP relaxed 23 defect structures with PBEsol, and then, with r²SCAN, the best at each charge that the defect held. A relaxation stops, often at its first step in the second functional, once it is predicted to gain under 4 meV more in the first or 8 meV in the second, and that gain is counted. One that runs out of steps may have up to 50 meV left. The size correction (after Kumagai and Oba) uses a static permittivity of 26 to 27 by axis.", "Each charge's spin was chosen at a k-point that splits degenerate levels, and in PBEsol unless another came close there, so a higher one may be the true one."], "caution": "Some of these results are doubtful; see the notes after them.", "values": {"host_band_gap_eV": 0.82, "stable_charges": [1, 0, -1, -2], "further_charges_may_be_stable": true, "transition_levels": [{"charges": "+1/0", "above_valence_band_eV": 0.27, "below_conduction_band_eV": 0.55}, {"charges": "0/-1", "above_valence_band_eV": 0.55, "below_conduction_band_eV": 0.26}, {"charges": "-1/-2", "above_valence_band_eV": 0.62, "below_conduction_band_eV": 0.2}]}, "structure": {"cell": {"a": 5.937, "b": 5.948, "c": 6.016, "beta": 112.01}, "sites": [["Ru", "4e", 0.2355, 0.0098, 0.2102], ["P", "4e", 0.3553, 0.1282, 0.6203], ["Se", "4e", 0.1657, 0.6234, 0.308]], "relaxed_in": "r²SCAN", "starting_structure": "a calculated one from the Materials Project"}, "ground_state": {"method": "r²SCAN", "program": "our DFT code", "energy_above_hull_meV_per_atom": 157, "magnetic_order": "none"}, "notes_on_the_results": {"notes": ["VASP then ran HSE06 on seven of the defect's structures and on the perfect cell, with the atoms held. Those are the states that were stable in r²SCAN or might become so, and the hybrid hasn't tested any other charge. The valence-band top is the perfect cell's highest level, moved by r²SCAN's step from its k-point to the true top, and the gap of 0.8 eV is HSE06's by our DFT code.", "A charge of +4 isn't counted, since its last carriers may belong to the host, and stay near the defect only in so small a cell. But it may be a real state of the defect.", "As the Fermi level rises through the gap, the defect's charge seems to go from +4 to +1, then 0, then −1, then −2. (+4/+1) isn't settled, and came out 0.09 eV above the valence-band top and 0.73 eV below the conduction-band bottom. It takes more than one electron at once (negative U), and there the charge +3 lies 0.17 eV higher and +2 lies 0.19 eV higher. (+1/0) lies 0.27 eV above the valence-band top and 0.55 eV below the conduction-band bottom. (0/−1) lies 0.55 eV above the valence-band top and 0.26 eV below the conduction-band bottom. (−1/−2) lies 0.62 eV above the valence-band top and 0.20 eV below the conduction-band bottom.", "Counting from the valence-band top, the study from r²SCAN's energies, in the same gap, has (+1/0) at 0.40 eV; (0/−1) at 0.62 eV; (−1/−2) at 0.72 eV.", "At a charge of 0, with two unpaired electrons and 39% of the atoms' spin on one Ru, one P and one Se, its 3 nearest P (at first 2.40 Å away) move about 0.2 Å outwards, and its 3 nearest Se (at first 2.44 Å away) move about 0.1 Å inwards. At a charge of −1, with one unpaired electron and 50% of the atoms' spin on two P, two Ru and one Se, its 3 nearest P (at first 2.40 Å away) move about 0.15 Å outwards, and its 3 nearest Se (at first 2.44 Å away) move about 0.1 Å inwards. At a charge of +1, with one unpaired electron, its 3 nearest P (at first 2.40 Å away) move about 0.2 Å outwards, and its 3 nearest Se (at first 2.44 Å away) move about 0.05 Å inwards. At a charge of −2, its 3 nearest P (at first 2.40 Å away) move about 0.1 Å outwards, and its 3 nearest Se (at first 2.44 Å away) move about 0.15 Å inwards. At a charge of +4, its 3 nearest P (at first 2.40 Å away) move about 0.35 Å outwards, and its 3 nearest Se (at first 2.44 Å away) move about 0.1 Å inwards.", "That near the valence-band top, and at so high a charge, (+4/+1) may not lie in the gap at all, given the error of the correction for the cell's size. That near the conduction-band bottom, and at so high a charge, (−1/−2) may not lie in the gap at all, given the error of the correction for the cell's size.", "The study in r²SCAN has these doubts, which the hybrid hasn't tested. Two or more of the vacancy's holes can bond the anions around it in many ways, and the search began from few of those. In our tests on cations' vacancies a wider one lowered some states by over 1 eV, and changed the stable charges of 25 of 38, mostly by adding a positive one low in the gap. So at the charges that hold that many holes the energy may be too high, and a stable charge or a level may be missing or wrong.", "The charge −1 is stable by only 0.03 eV, which is within this method's error, so it may not be stable at all.", "The remaining notes are on the crystal's structure and ground state.", "The crystal lies 157 meV per atom above another structure of this formula, one from our own calculations in space group P2_1/c too but with its atoms arranged differently.", "In r²SCAN, a gap as narrow as this crystal's is often half the real one, or less."], "on_the_method": {"known_error": "This sort of defect wasn't checked systematically, but donors' levels deeper than 0.1 eV were 0.3 eV from measured ones on average, and anion vacancies' 0.5 eV."}}, "run_times": {"this_property": ["Our DFT code, r²SCAN single point (12 atoms, 48 k-points): 6 s on 4 vCPUs (Intel Xeon 6975P-C).", "Our DFT code, HSE06 single point with band energies (12 atoms, 80 k-points, bands at 3 k-points): 2.1 min on 16 vCPUs (AMD EPYC).", "Our DFT code, HSE06 single point (12 atoms, 80 k-points): 64 s on 16 vCPUs (AMD EPYC).", "Our DFT code, r²SCAN single point with band energies (12 atoms, 96 k-points, bands at 4 k-points): 13 s on 4 vCPUs (AMD EPYC).", "Our DFT code, r²SCAN DFPT Γ-point phonons, permittivity and Born charges with their ground state (12 atoms, 120 k-points, further k-points of its own for the field's response): 1.9 min on 16 vCPUs (AMD EPYC).", "pydefect, finite-size charge corrections, 32 runs: 2 to 3 s each on 4 vCPUs, summing to 76 s.", "Its runs, timed or not, include those on the perfect crystal, and the semilocal search for the defect's structures."]}}